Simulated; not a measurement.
{"formula": "Zn2In2S5", "space_group": "P6_3mc", "property": "spin–orbit splittings at the band edges", "method": {"name": "r²SCAN with spin–orbit coupling", "program": "dft", "known_error": "In our tests on 11 semiconductors with no atom heavier than tellurium, r²SCAN's split-off energies were typically 5% under the measured ones (in Carrier and Wei, arXiv:cond-mat/0403409), while its gaps are usually too narrow, and its spin splittings have had only one test against measurement (Sakano et al., arXiv:1205.3005)."}, "notes": ["The bands, and so the gap, were made self-consistent with spin–orbit coupling, with no atom moved."], "caution": "Some of these results are doubtful; see the notes after them.", "values": {"r²SCAN_gap_without_the_coupling_eV": 0.39, "r²SCAN_gap_with_the_coupling_eV": 0.37, "valence_top_at": "Γ", "conduction_bottom_at": "Γ", "valence_spin_splitting_meV": 0, "conduction_spin_splitting_meV": 0, "conduction_spin_splitting_coefficient_α_eV_Å": 0.07}, "measured": ["Measured: band gap 2.61 eV (powder, diffuse reflectance).", "Measured: optical gap 2.65 eV (hexagonal, 77 K, from fundamental absorption edge)."], "structure": {"cell": {"a": 3.864, "c": 30.315}, "sites": [["Zn", "2b", "1/3", "2/3", 0], ["Zn", "2b", "1/3", "2/3", 0.2538], ["In", "2a", 0, 0, 0.3763], ["In", "2b", "1/3", "2/3", 0.6433], ["S", "2b", "1/3", "2/3", 0.1096], ["S", "2b", "1/3", "2/3", 0.3273], ["S", "2b", "1/3", "2/3", 0.5207], ["S", "2b", "1/3", "2/3", 0.7255], ["S", "2b", "1/3", "2/3", 0.919]], "relaxed_in": "r²SCAN+rVV10", "starting_structure": "a calculated one from the Materials Project"}, "ground_state": {"method": "r²SCAN+rVV10", "program": "dft", "energy_above_hull_meV_per_atom": 85, "magnetic_order": "none"}, "notes_on_the_results": {"notes": ["r²SCAN's gap with the coupling, 0.37 eV, is well under HSE06's with spin–orbit coupling, 0.84, which can make the spin splittings many times too large.", "Without the coupling, neither edge is a threefold level that lies clear of the other bands, so no split-off energy is given.", "Spins at the valence edge: the band's two branches lie within 1 meV of each other. At Γ the level is fourfold, or nearly, so no one linear coefficient describes it.", "Spins at the conduction edge: the band's two branches lie within 1 meV of each other. Near Γ they part by 2αk, with a linear coefficient α of 0.07 eV Å across [0 0 1] and next to nothing along it. The spins circle round the point at right angles to k, in Rashba's pattern. Their component along any one axis makes up at most 50% of their squared length, with each direction of k weighted by its splitting squared. Rashba's pattern makes up 100% of the spins' squared length, with the same weights.", "The remaining notes are on the crystal's structure and ground state.", "In r²SCAN+rVV10, a gap as narrow as this crystal's is often half the real one, or less."]}, "run_times": {"this_property": ["r²SCAN single point, 2 runs (18 atoms): 9 s (36 k-points) and 31 s (200 k-points) on 4 vCPUs (AMD EPYC).", "r²SCAN single point with band energies (18 atoms, 64 k-points, bands at 52 k-points): 15 s on 16 vCPUs (AMD EPYC).", "r²SCAN single point with band energies (18 atoms, 64 k-points, bands at 3 k-points): 18 s on 4 vCPUs (AMD EPYC).", "r²SCAN+SOC single point with band energies (18 atoms, 49 k-points, with a search for the band edges over many further k-points): 43 s on 16 vCPUs (AMD EPYC).", "Together these used 19 vCPU-minutes."]}}